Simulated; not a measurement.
{"formula": "NaZr2TiF11", "space_group": "C2/m", "property": "band gap", "method": {"name": "HSE06, without phonons or spin–orbit coupling", "program": "dft", "known_error": "In our tests on 44 magnetic insulators of 3d metals, HSE06 missed the measured gap, mostly an edge of absorption, by 0.7 eV on average, and was usually too wide."}, "notes": ["The least direct gap is taken within one spin.", "HSE06's band edges were sought on its k-mesh, at points where the ground state's bands lie at or near their edges, and where its own levels pointed to a narrower gap. So a place that symmetry doesn't fix is usually taken from those bands, and is only rough.", "HSE06 can hold up moments and open a false gap in a compound that is really a metal, as many with one d electron or a mixed valence are.", "Coordinates of k are in the reciprocal axes of the conventional cell.", "The remaining notes are on the crystal's structure and ground state.", "r²SCAN+U can choose the wrong magnetic order, or give one to a crystal that really has none."], "caution": "The crystal's structure or ground state is in some doubt; see the notes after the results.", "structure": {"cell": {"a": 9.239, "b": 6.81, "c": 7.855, "beta": 116.3}, "sites": [["Na", "2a", 0, 0, 0], ["Zr", "4i", 0.4984, 0, 0.7679], ["Ti", "2c", 0, 0, 0.5], ["F", "2d", 0, 0.5, 0.5], ["F", "4g", 0, 0.3304, 0], ["F", "4i", 0.2531, 0, 0.6478], ["F", "4i", 0.2652, 0, 0.1075], ["F", "8j", 0.0122, 0.2087, 0.3037]], "relaxed_in": "r²SCAN+U (U = 1.4 eV on Ti)", "starting_structure": "a calculated one from the Materials Project"}, "values": {"band_gap_eV": 1.76, "gap_type": "indirect, but nearly direct", "valence_top_at": "zone-boundary point k = (1, 0, −0.5)", "conduction_bottom_at": "near k = (0.63, 0, 0.01)", "least_direct_gap_eV": 1.78, "least_direct_gap_at": "near k = (0.67, 0, 0)", "sizes_of_the_largest_moments_within_atomic_spheres_μB": {"Ti": 1.4}}, "ground_state": {"method": "r²SCAN+U", "program": "dft", "energy_above_hull_meV_per_atom": 12, "band_gap_eV": 1.12, "magnetic_order": "ferromagnetic", "kind_of_order_is_decided_in_this_method": false}, "notes_on_the_results": {"notes": ["Both edges belong to the majority spin.", "The remaining notes are on the crystal's structure and ground state.", "The magnetic order is undecided, since the lowest states are too close to rank with confidence.", "The gap depends on the order: in r²SCAN+U and on the same k-points, another state, with opposed spins and no net moment, has a gap that is 0.08 eV wider."]}, "run_times": {"this_property": ["HSE06 single point with band energies (15 atoms, 36 k-points, bands at 7 k-points, spin-polarised): 39 s on 16 vCPUs (AMD EPYC)."]}}